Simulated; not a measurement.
{"formula": "CoAg2Zn5", "space_group": "I4/mmm", "property": "magnetic ground state among collinear orders", "method": {"name": "r²SCAN", "program": "dft", "known_error": "On metals of V to Ni other than oxides and halides in our tests, it told rightly whether a magnet has a net moment or is an antiferromagnet in 82 of 96, made strong magnets' net moments 14% too large on average, and gave moments to 13 of 22 that have no magnetic order. Its competing phases and elements may have used any of our builds. Put on one zero, their energies agreed within 0.13 meV per atom in nine of ten, but about one magnetic run in fifty ended in another state."}, "notes": ["The moments are spins alone, and a site's is that within a sphere whose radius is about 0.4 of its atom's shortest bond.", "r²SCAN puts the magnetic metals Cr, Fe and Co too low in energy beside many of their compounds, so one that has been made can seem unstable, most of all where that element is among its competing phases.", "Plain r²SCAN's moments in the antiferromagnetic metals that we tested were about right where the measured ones are large, but 1 to 2 μB too high where those are about 2 μB or less. Plain r²SCAN also gives moments, small or large, to many metals that have no magnetic order."], "caution": "Some of these results are doubtful; see the notes after them.", "values": {"magnetic_order": "antiferromagnetic", "kind_of_order_is_decided_in_this_method": true, "net_moment_μB_per_formula_unit": 0.0, "site_moments_μB": {"Co": [1.56, -1.56]}, "list_of_orders": [{"order": "the ground state's order (spins opposed in all of the Co–Co pairs at 3.97 Å and half at 7.72 Å)", "energy_meV_per_magnetic_atom": -48}, {"order": "spins opposed in none of the Co–Co pairs at 3.97 Å and all at 7.72 Å", "energy_meV_per_magnetic_atom": -17.7}, {"order": "parallel spins", "energy_meV_per_magnetic_atom": 0}, {"order": "spins opposed in half of the Co–Co pairs at 3.97 Å and half at 7.72 Å", "energy_meV_per_magnetic_atom": 105}]}, "structure": {"cell": {"a": 4.03, "c": 13.992}, "sites": [["Co", "2a", 0, 0, 0], ["Ag", "4e", 0, 0, 0.2423], ["Zn", "2b", 0, 0, 0.5], ["Zn", "8g", 0, 0.5, 0.1135]], "relaxed_in": "r²SCAN", "starting_structure": "a guess, made by putting other elements into a known structure and scaling its cell"}, "ground_state": {"method": "r²SCAN", "program": "dft", "energy_above_hull_meV_per_atom": 36}, "notes_on_the_results": {"notes": ["By their coarse meshes of k-points, the list's energies can be several meV off.", "Spins are opposed in all of the Co–Co pairs at 4.03 Å and in none at 5.70 Å. The spins form alternating (110) layers, 2.8 Å apart.", "This is the lowest state found from five collinear starts. The list's distances and energies, per Co, are from rougher runs with fewer k-points, on the structure relaxed from parallel spins. With the two compared states relaxed and with the full k-points, this state lies 64 meV per Co below parallel spins. The list leaves out the state without moments, which lies at +152."]}}